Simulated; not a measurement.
{"formula": "SrHf0.125Sn0.875O3", "space_group": "I4/mcm", "property": "random alloy", "of": {"alloy": "SrHf1-xSnxO3", "x": 0.875}, "method": {"name": "r²SCAN on a special quasirandom cell of 120 atoms, at 0 K and without the entropy of mixing; the gap is HSE06's without spin–orbit coupling, self-consistent on one k-point, plus what a dense mesh adds in the end members, and with degenerate band edges averaged", "program": "The DFT code, and icet 4.0 for the arrangement", "known_error": "In our tests on 31 oxides and halides of Zn, Cd, Ga, In, Ge, Sn or Sb, HSE06's gap was nearly always narrower than the measured one, by 0.55 eV on average."}, "notes": ["In our tests two codes' mixing energies differed by up to 1.3 meV per atom, which here would be 0.06 eV in the interaction parameter.", "The cell holds only 3 Hf atoms, so it is a rough stand-in for a random alloy.", "The distances are means over each shared site's 6 nearest atoms in the structure that is given, and leave out any bond that the cell has formed since.", "Coordinates of k are in the reciprocal axes of the conventional cell."], "caution": "Some of these results are doubtful; see the notes after them.", "structure": {"cell": {"a": 5.725, "c": 8.127}, "sites": [["Sr", "4b", 0, 0.5, 0.25], [{"Hf": 0.125, "Sn": 0.875}, "4c", 0, 0, 0], ["O", "4a", 0, 0, 0.25], ["O", "8h", 0.2128, 0.7128, 0]], "relaxed_in": "r²SCAN", "starting_structure": "one between the relaxed SrHfO3 and SrSnO3, both begun in the structure of SrHfO3, which is a calculated one from the Materials Project"}, "values": {"band_gap_eV": 3.89, "band_gap_with_spin_orbit_eV": 3.89, "gap_type": "indirect", "valence_top_at": "near k = (0.06, 0, 1)", "conduction_bottom_at": "Γ", "least_direct_gap_eV": 4.04, "bowing_at_this_x_eV": null, "end_members_gaps_in_this_structure_eV": {"SrHfO3": 5.72, "SrSnO3": 3.49}, "mixing_energy_meV_per_atom": -6.7, "interaction_parameter_eV_per_shared_site": -0.305, "formation_energy_eV_per_atom": -2.628, "density_g_per_cm3": 6.53, "volume_Å3_per_atom": 13.32, "volume_above_vegards_law_percent": 0.1, "mean_lengths_of_the_given_structures_bonds_Å": {"Hf–O": 2.07, "Sn–O": 2.06}}, "ground_state": {"method": "r²SCAN", "program": "dft", "energy_above_hull_meV_per_atom": 3}, "notes_on_the_results": {"notes": ["The cell didn't keep the structure that is given, since the atoms of one kind of site moved 0.32 Å together, so its values are those of a distorted form.", "The gap lies 0.1 eV above the line between the end members', which may come from a distortion that they weren't free to make, or from so small a cell's lack of the clusters that would narrow it.", "The bowing has no value, since the cell left the end members' symmetry. Taken as they stand, the gaps would give −0.93 eV.", "That figure is of the gap from near k = (0.06, 0, 1) to Γ, which is 5.87 eV in SrHfO3 and 3.49 in SrSnO3.", "By a learned potential, SrHfO3 would distort in this structure and gain 4 meV per atom. Its energy and volume leave that out, while the alloy's cell was free to distort, so the mixing energy may be too low, and the departure from Vegard's law may be the distortion's.", "By a learned potential, SrSnO3 would distort in this structure and gain 4 meV per atom. Its energy and volume leave that out, while the alloy's cell was free to distort, so the mixing energy may be too low, and the departure from Vegard's law may be the distortion's.", "Among measured and predicted phases the hull is of SrSnO3 (Pnma) and Sr2HfSnO6 (P2_1/c), and lies 10 meV per atom below the end members in this structure, from which the mixing energy is taken.", "The structure is the supercell's average, in SrHfO3's symmetry, and the atoms lie up to 0.36 Å from its sites. A learned potential took the relaxation's first steps, and DFT finished it.", "The formation energy is relative to fcc Sr (ferromagnetic in r²SCAN, unlike the real metal; the moments lower that metal by about 8 meV per Sr atom), grey Sn, hcp Hf and O₂ molecules."]}, "run_times": {"this_property": ["r²SCAN single point, 3 runs (10 atoms): from 6 s (75 k-points) to 22 s (75 k-points, spin-polarised) on 4 vCPUs, summing to 44 s.", "r²SCAN relaxation (10 atoms, 75 k-points, 5 steps): 9 s on 4 vCPUs (Intel Xeon Platinum 8488C).", "r²SCAN single point with band energies, 2 runs (10 atoms, 75 k-points): 4 s (bands at 17 k-points) and 6 s (bands at 60 k-points) on 4 vCPUs (AMD EPYC 9R45).", "r²SCAN+SOC single point with band energies, 2 runs (10 atoms, 75 k-points): 19 s (bands at 10 k-points) and 26 s (with a search for the band edges over many further k-points) on 4 vCPUs (Intel Xeon).", "The learned potential PET-MAD, first guess at the structure, which DFT may not use (10 atoms): 11 s on 4 vCPUs (AMD EPYC).", "r²SCAN single point, 5 runs (10 atoms): from 7 s (75 k-points, spin-polarised) to 11 s (7×7×7 k-mesh) on 4 vCPUs (AMD EPYC), summing to 41 s.", "r²SCAN relaxation, 2 runs (10 atoms, 75 k-points, 5 steps): 8 s each on 4 vCPUs (AMD EPYC).", "r²SCAN relaxation (120 atoms, 2×2×2 k-mesh, 5 steps): 84 s on 16 vCPUs (AMD EPYC).", "r²SCAN single point with band energies, 4 runs (10 atoms): from 6 s (12 k-points, bands at 4 k-points) to 10 s (75 k-points, bands at 64 k-points) on 4 vCPUs (AMD EPYC), summing to 30 s.", "r²SCAN single point with band energies (120 atoms, 1 k-point, bands at 11 k-points): 80 s on 16 vCPUs (AMD EPYC).", "The learned potential PET-MAD, relaxations of the shaken end members, with the choice of their supercell (120 atoms): 5.8 min on 4 vCPUs (AMD EPYC).", "HSE06 single point with band energies, 4 runs (10 atoms, bands at 4 k-points): from 12 s to 16 s (both of those: 75 k-points) on 16 vCPUs (AMD EPYC), summing to 56 s.", "icet and the learned potential PET-MAD, search for a special quasirandom structure, and its relaxation to start DFT from (120 atoms): 4.2 min on 4 vCPUs (AMD EPYC).", "r²SCAN+SOC single point with band energies, 2 runs (10 atoms, 12 k-points, bands at 4 k-points): 13 to 15 s each on 4 vCPUs (AMD EPYC).", "r²SCAN+SOC single point with band energies (120 atoms, 1 k-point, bands at 2 k-points): 2.2 min on 16 vCPUs (AMD EPYC).", "HSE06 single point with unfolded bands (120 atoms, 1 k-point, bands at 4 k-points): 68 min on 16 vCPUs (AMD EPYC).", "Together these used 21 vCPU-hours.", "Of these, the runs added for a random alloy's supercell (methods run: r²SCAN, a learned potential, HSE06, r²SCAN+SOC) used 21 vCPU-hours.", "A calculation may also rest on runs that weren't added for it.", "Its runs, timed or not, include those on its pure end members."]}}